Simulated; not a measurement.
{"formula": "Ba2MnTe2F2", "space_group": "P-4m2", "property": "altermagnetism and spin splitting", "method": {"name": "r²SCAN+rVV10", "program": "dft", "known_error": "Its classing of a given order agreed with a second analysis for all 137 antiferromagnets in our tests, so it is as sure as the calculated order and structure."}, "notes": ["In the calculated order, spins are opposed in all of the Mn–Mn pairs at 4.45 Å and in none at 6.29 Å. The real crystal's pattern can be another.", "The values leave out spin–orbit coupling.", "The remaining notes are on the crystal's structure and ground state.", "Without a U, the gap in r²SCAN+rVV10 of a compound with moments on an open d shell can be several times too narrow.", "r²SCAN+rVV10 can choose the wrong magnetic order, or give one to a crystal that really has none."], "structure": {"cell": {"a": 4.446, "c": 9.55}, "sites": [["Ba", "2g", 0, 0.5, 0.3496], ["Mn", "1a", 0, 0, 0], ["Te", "2g", 0, 0.5, 0.8341], ["F", "1c", 0.5, 0.5, 0.5], ["F", "1d", 0, 0, 0.5]], "relaxed_in": "r²SCAN+rVV10", "starting_structure": "a calculated one from the Open Quantum Materials Database"}, "values": {"is_altermagnet": false, "largest_spin_moment_within_a_sphere_μB": 4.3}, "ground_state": {"method": "r²SCAN+rVV10", "program": "dft", "energy_above_hull_meV_per_atom": 0, "magnetic_order": "antiferromagnetic"}, "notes_on_the_results": {"notes": ["It isn't an altermagnet, since a translation takes one spin's atoms to the other's, which makes the two spins' bands the same at every k-point. None of the orders that were searched is one."]}}